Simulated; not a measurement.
{"formula": "ScRh6Si4", "space_group": "P-6m2", "property": "orbital make-up of the electronic states", "method": {"name": "r²SCAN, with Löwdin's projections of the states", "program": "our DFT code", "known_error": "In our tests on 61 crystals, our DFT code and VASP agreed within 0.05 eV on a centre and 1 point on a share nine times in ten, but another choice of orbitals often changes a share by 10 to 60% of itself, and typically moves a centre by 0.1 eV, or by 0.3 for an early metal's d and 0.7 for a metal's p."}, "notes": ["Our DFT code projects the states on free atoms' orbitals, made orthogonal by Löwdin's method, and our own script averages over energy, so counts and shares are approximate.", "A shell's centre is the mean energy of the middle 80% of its filled states, over all its element's atoms, and its marks are the means around their 10% and 90% points. Its count includes its share of the bonds, so a formally empty shell has one too.", "Energies are from the Fermi level, and states are counted down to −12 eV, or −17 for Sc 3d and Si 3p. A shell may have gaps between its marks, so its centre is a mean and needn't be a level. Weight in a distant band can pull a mark far out, and the centre too.", "Densities of states are of both spins, and are converged to about 5%, except beside narrow peaks and in dips. Those at the Fermi level are averaged over about 0.1 eV, so beside a steep edge they take in its tail.", "The rest of the states lies in shells that aren't named, such as most elements' outer s, or in no orbital, as between the atoms. Most metals' empty p shells aren't projected on, so their neighbours' counts and shares take in part of that weight.", "The d shell of Sc is wide enough to take in part of the neighbours' states, so its weight in the filled states and at the Fermi level can be too high."], "values": {"filled_shells": {"Sc 3d": {"electrons_per_atom": 1.7, "centre_eV": -2.46, "lower_mark_eV": -6.2, "upper_mark_eV": -0.4}, "Rh 4d": {"electrons_per_atom": 8.4, "centre_eV": -3.09, "lower_mark_eV": -5.7, "upper_mark_eV": -1.1}, "Si 3p": {"electrons_per_atom": 2.7, "centre_eV": -4.39, "lower_mark_eV": -6.9, "upper_mark_eV": -1.4}}, "states_at_the_fermi_level_per_eV_per_atom": 0.33, "mean_states_per_eV_per_atom_in_ranges_from_the_fermi_level": {"−1.5 to 0 eV": 0.66, "−0.3 to 0 eV": 0.37, "0 to 0.3 eV": 0.31, "0 to 1.5 eV": 0.4}, "shares_at_the_fermi_level_percent": {"Rh 4d": 61, "Si 3p": 15, "Sc 3d": 12, "the rest": 12}, "states_at_the_fermi_level_per_eV_per_atom_of_its_element": {"Sc 3d": 0.44, "Rh 4d": 0.37, "Si 3p": 0.14}}, "structure": {"cell": {"a": 6.957, "c": 3.691}, "sites": [["Sc", "1a", 0, 0, 0], ["Rh", "3j", 0.5332, 0.4668, 0], ["Rh", "3k", 0.1959, 0.8041, 0.5], ["Si", "1c", "1/3", "2/3", 0], ["Si", "3k", 0.8024, 0.1976, 0.5]], "relaxed_in": "r²SCAN", "starting_structure": "a calculated one from the Open Quantum Materials Database"}, "ground_state": {"method": "r²SCAN", "program": "our DFT code", "energy_above_hull_meV_per_atom": 0, "magnetic_order": "none"}, "notes_on_the_results": {"notes": ["Within 1.5 eV of the Fermi level the density of states, per eV and atom and averaged over about 0.1 eV, is highest (1.68) at the lower end of that range. Within 1.5 eV of the Fermi level it is lowest (0.30) at +0.15 eV."]}, "run_times": {"this_property": ["Our DFT code, r²SCAN single point with density of states (11 atoms, 360 k-points, 2,178-point k-mesh for the density of states): 23 s on 16 vCPUs (AMD EPYC)."]}}